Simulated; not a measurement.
{"formula": "MnMoF6", "space_group": "R-3", "property": "magnetic ordering temperature, exchange couplings and magnons", "method": {"name": "r²SCAN+U (U = 1.7 eV on Mn and 2.7 eV on Mo) fit to collinear orders' energies, with a classical Monte Carlo", "program": "The DFT code and UppASD 6.0.2", "known_error": "On oxides and fluorides with a U it was mostly too low, and came within a quarter of the measured ordering temperature for 7 of 9 in our first test but only 1 of 11 in a second, where it gave 0.1 to 2 times the measured one, and it was far too high for a ferromagnetic iodide."}, "notes": ["The couplings are from the energies of collinear orders, with the relaxed crystal held. 15 runs were made, in cells of up to 32 atoms. The k-meshes have 24 to 98 points.", "In a ferrimagnet the Curie–Weiss temperature describes only the susceptibility far above the transition, and says little about the transition itself.", "The Curie–Weiss temperature is much rougher than an ordering temperature, and can have the wrong sign where couplings compete.", "A coupling's neighbours are the number of such pairs that an atom of its first site has, on average.", "With a U the couplings and magnons may still be too strong. Classical spins order too low, which can hide that in the temperature.", "The remaining notes are on the crystal's structure and ground state.", "The gap in r²SCAN+U may be too narrow, but a U on Mo or W can also open a gap in a crystal that is really a metal.", "r²SCAN+U can choose the wrong magnetic order, or give one to a crystal that really has none."], "values": {"curie_temperature_K": 40, "mean_field_temperature_K": 56, "curie_weiss_temperature_K": -41, "model_keeps_the_order": true, "magnon_bandwidth_meV": 15, "spin_wave_stiffness_meV_Å2": 46, "exchange_stiffness_pJ_per_m": 0.49, "mean_spins_with_what_they_induce_μB": {"Mn": 5.0, "Mo": 2.0}, "chief_couplings": [{"pair": "Mn–Mo", "distance_Å": 3.85, "neighbours": 6, "spins": "opposed", "J_meV": -2.45}, {"pair": "Mn–Mn", "distance_Å": 5.69, "neighbours": 6, "spins": "parallel", "J_meV": -0.09}]}, "structure": {"cell": {"a": 5.188, "c": 14.522}, "sites": [["Mn", "3a", 0, 0, 0], ["Mo", "3b", 0, 0, 0.5], ["F", "18f", 0.0158, 0.3794, 0.2477]], "relaxed_in": "r²SCAN+U (U = 1.7 eV on Mn and 2.7 eV on Mo)", "starting_structure": "a guess, made by putting other elements into another crystal's structure, and relaxing or resizing it with learned potentials"}, "ground_state": {"method": "r²SCAN+U", "program": "dft", "energy_above_hull_meV_per_atom": 0, "magnetic_order": "ferrimagnetic"}, "notes_on_the_results": {"notes": ["They are fitted to E = −Σ J e·e over pairs of unit vectors, so a positive J favours parallel spins. There are 7 couplings, out to 7.3 Å, which take in those of longer bonds. Of the couplings, 5 are too small to tell from none, and taken as none. The fit misses the energies by 0.07 meV per spin, where those energies span 15 meV per spin.", "All of one atom's couplings add up to: Mn +14.1, Mo +14.7 meV. In such a sum each counts as positive where it favours this order. In the model, parallel spins lie 15 meV per spin above this order, with the structure held.", "In the model this order is stable against every small turn, so no spiral, canting or other order lies lower.", "The magnons are from linear spin-wave theory without anisotropy. Their stiffness is the geometric mean of three principal values that run from 43 to 53 meV Å².", "With the same couplings, quantum spins that all had one S would have mean-field and Curie–Weiss temperatures (S + 1)/S times as large as these classical ones. But the model's moments differ in size, and if the real spins do too, no such factor holds."]}, "run_times": {"this_property": ["r²SCAN+U single point, 5 runs (spin-polarised): from 9 s (8 atoms, 98 k-points) to 18 s (16 atoms, 49 k-points) on 4 vCPUs, summing to 65 s.", "r²SCAN+U single point, 10 runs (spin-polarised): from 9 s (16 atoms, 48 k-points) to 18 s (32 atoms, 24 k-points) on 16 vCPUs (AMD EPYC), summing to 2.2 min.", "UppASD, classical Heisenberg Monte Carlo temperature scan with the model's ground state and spin waves (2 spins and 9 couplings per cell, supercells of some thousands of spins): 20 s on 16 vCPUs (AMD EPYC).", "Together these used 45 vCPU-minutes."]}}